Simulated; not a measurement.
{"formula": "Hf4Co7Si6", "space_group": "Im-3m", "property": "magnetic ordering temperature, exchange couplings and magnons", "method": {"name": "r²SCAN linear response, with a classical Monte Carlo", "program": "The DFT code and UppASD 6.0.2"}, "notes": ["The spins are turned slightly, with all the electrons free to relax, and the energy is mapped on E = −Σ J e·e over pairs of unit vectors, so a positive J favours parallel spins.", "The Curie–Weiss temperature is much rougher than an ordering temperature, and can have the wrong sign where couplings compete.", "A coupling's neighbours are the number of such pairs that an atom of its first site has, on average.", "An element's sites are numbered as they come in the structure.", "The values leave out spin–orbit coupling."], "caution": "Some of these results are doubtful; see the notes after them.", "structure": {"cell": {"a": 7.643}, "sites": [["Hf", "8c", 0.25, 0.25, 0.25], ["Co", "2a", 0, 0, 0], ["Co", "12d", 0.25, 0, 0.5], ["Si", "12e", 0.3255, 0, 0]], "relaxed_in": "r²SCAN", "starting_structure": "a calculated one from the Open Quantum Materials Database"}, "values": {"curie_temperature_K": 32, "mean_field_temperature_K": 35, "curie_weiss_temperature_K": 35, "model_keeps_the_order": true, "magnon_bandwidth_meV": 25, "mean_spins_with_what_they_induce_μB": {"Co1": 0.88}, "chief_couplings": [{"pair": "Co1–Co1", "distance_Å": 6.62, "neighbours": 8, "J_meV": 0.26}, {"pair": "Co1–Co1", "distance_Å": 7.64, "neighbours": 6, "J_meV": 0.55}, {"pair": "Co1–Co1", "distance_Å": 10.81, "neighbours": 12, "J_meV": 0.14}, {"pair": "Co1–Co1", "distance_Å": 12.67, "neighbours": 24, "J_meV": 0.06}, {"pair": "Co1–Co1", "distance_Å": 13.24, "neighbours": 8, "J_meV": 0.04}, {"pair": "Co1–Co1", "distance_Å": 15.29, "neighbours": 6, "J_meV": 0.03}]}, "ground_state": {"method": "r²SCAN", "program": "dft", "energy_above_hull_meV_per_atom": 0, "magnetic_order": "ferromagnetic"}, "notes_on_the_results": {"notes": ["In this calculation it is a metal. The moment on Co2 (0.11 μB) counts as induced, and not as a spin. Induced moments are by Hirshfeld's partitioning.", "All of one atom's couplings add up to: Co1 +9.06 meV. The model fades them out between 12 and 24 Å, and each sum is of the faded ones, though the chief couplings are given whole.", "In the model this order is stable against every small turn, so no spiral, canting or other order lies lower.", "Moments this small change their size as they turn, which the model leaves out, so the temperatures may be wrong by a factor of two or more.", "The magnons are from linear spin-wave theory without anisotropy, and the stiffness D of ħω = Dq² is 318 meV Å². That is an exchange stiffness A of 0.50 pJ/m. But the long waves depend too much on distant couplings for that to be given as a value. The higher magnons would be broadened by the electrons' spin flips. The model holds these small moments at a fixed size, so its magnons may be far off.", "The response is on a k-mesh of 512 points, with a smearing of 0.1 eV.", "A metal's distant couplings converge slowly. In our test on 142 metals of up to 16 atoms, by the force theorem, a k-mesh 1.5 times as fine, with the couplings faded out by 36 Å, changed the mean-field temperature by a median 1%. It changed those stiffnesses and magnon speeds that we would give as values by a median 3%, and one in ten by over 14%, and it reversed the order's stability against small turns in 9 of the metals.", "The remaining notes are on the crystal's structure and ground state.", "DFT often gives a metal weak moments that the real one lacks, so this one's may not be real."]}, "run_times": {"this_property": ["r²SCAN single point (17 atoms, 4×4×4 k-mesh, spin-polarised, light settings): 15 s on 4 vCPUs (Intel Xeon).", "r²SCAN single point with exchange couplings (17 atoms, 8×8×8 k-mesh, spin-polarised): 19 min on 8 vCPUs (Intel Xeon).", "UppASD, classical Heisenberg Monte Carlo temperature scan with the model's ground state and spin waves (1 spin and 129 couplings per cell, supercells of some thousands of spins): 2.6 min on 2 vCPUs (AMD EPYC).", "Together these used 2.7 vCPU-hours."]}}